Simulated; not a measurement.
{"formula": "CuCrTeO6", "space_group": "P4_2nm", "property": "band gap", "method": {"name": "HSE06, without phonons or spin–orbit coupling", "program": "dft", "known_error": "In our tests on 44 magnetic insulators of 3d metals, HSE06 missed the measured gap, mostly an edge of absorption, by 0.7 eV on average, and was usually too wide."}, "notes": ["The least direct gap is taken within one spin.", "HSE06's band edges were sought on its k-mesh, at points where the ground state's bands lie at or near their edges, and where its own levels pointed to a narrower gap. So a place that symmetry doesn't fix is usually taken from those bands, and is only rough.", "HSE06 can hold up moments and open a false gap in a compound that is really a metal, as many with one d electron or a mixed valence are.", "HSE06 with spin–orbit coupling isn't set up here for magnets.", "Spin–orbit coupling, which is left out, may change this gap.", "Coordinates of k are in the reciprocal axes of the conventional cell.", "The remaining notes are on the crystal's structure and ground state.", "r²SCAN binds monovalent Cu in oxides too weakly against divalent Cu and the metal, by about 0.1 eV for each Cu atom in our test against measurement. So it makes Cu₂O unstable against CuO and Cu, though the real one is stable.", "Without a U, r²SCAN can turn an insulating oxide or halide with moments into a metal.", "r²SCAN can give a metal moments that are too large, or that the real one lacks, and can choose the wrong order."], "structure": {"cell": {"a": 4.536, "c": 9.013}, "sites": [["Cu", "2a", 0, 0, 0], ["Cr", "2a", 0, 0, 0.3315], ["Te", "2a", 0, 0, 0.6659], ["O", "4c", 0.191, 0.191, 0.5003], ["O", "4c", 0.1978, 0.1978, 0.827], ["O", "4c", 0.199, 0.199, 0.1691]], "relaxed_in": "r²SCAN", "starting_structure": "a calculated one from the Alexandria database"}, "values": {"band_gap_eV": 0.92, "gap_type": "indirect", "valence_top_at": "A", "conduction_bottom_at": "Γ", "least_direct_gap_eV": 0.96, "least_direct_gap_at": "near k = (0.5, 0.5, 0.25)", "band_gap_with_spin_orbit_eV": null}, "ground_state": {"method": "r²SCAN", "program": "dft", "energy_above_hull_meV_per_atom": 17, "band_gap_eV": 0.0, "band_gap_with_spin_orbit_eV": 0.0, "magnetic_order": "ferrimagnetic"}, "notes_on_the_results": {"notes": ["Both edges belong to the majority spin.", "The structure was relaxed as a metal's, since r²SCAN leaves it no gap."]}, "run_times": {"this_property": ["HSE06 single point with band energies, 3 runs (18 atoms, 72 k-points, spin-polarised): from 2.0 min (bands at 5 k-points) to 2.1 min (bands at 6 k-points) on 16 vCPUs (AMD EPYC), summing to 6.1 min.", "PBEsol+U single point, 6 runs (18 atoms, 18 k-points, spin-polarised): 11 to 17 s each on 4 vCPUs (AMD EPYC), summing to 84 s.", "PBEsol+U search for the lowest filling of the orbitals (18 atoms, 18 k-points, spin-polarised, light settings): 43 s on 4 vCPUs (AMD EPYC).", "HSE06 single point with band energies (18 atoms, 72 k-points, bands at 11 k-points, spin-polarised): 8.0 min on 16 vCPUs (AMD EPYC).", "Together these used 3.9 vCPU-hours."]}}